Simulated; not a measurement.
{"formula": "BaNd2PdO5", "space_group": "P4/mbm", "property": "elastic stiffness", "method": {"name": "r²SCAN, from the stresses under strains of about 1% with the atoms relaxed, at 0 K", "program": "our DFT code", "known_error": "In our tests of r²SCAN on semiconductors and insulators without moments, the bulk modulus was typically 6% from the measured one (167 crystals), and the shear modulus 4%, mostly too high (57)."}, "notes": ["The constants are the independent ones, in Voigt's notation, with x along a and y in the plane of a and b.", "The first three moduli are a polycrystal's, as Hill's means of Reuss's and Voigt's bounds, and they give the sound speeds and the Debye temperature. The hydrostatic bulk modulus is a single crystal's, in the limit of zero pressure. The minimum conductivity is Cahill's estimate of what vibrations alone would carry in the same solid fully disordered, at high temperature, and isn't the crystal's.", "An elastically stable crystal can still have unstable vibrations.", "With 4f held in the core, any softening from those electrons' order or their response to a strain is left out. In our tests on 19 such crystals of trivalent lanthanides, eight of them elements, the bulk modulus was typically 4% from the measured one.", "The remaining notes are on the crystal's structure and ground state.", "Nd is calculated as trivalent, with its 4f electrons held in the core, so their moment and levels are left out. Its PAW file is pslibrary's, regenerated with an added f projector that was set by agreement with VASP.", "The gap in r²SCAN is usually too narrow, but the 4f levels that are left out, above all Pr's and Tb's, can really lie inside a wide gap, and make the real one narrower still."], "values": {"bulk_modulus_GPa": 134, "shear_modulus_GPa": 60.5, "young_modulus_GPa": 158, "poisson_ratio": 0.3, "elastically_stable": true, "elastic_constants_GPa": {"C11": 205, "C12": 106, "C13": 83.6, "C33": 255, "C44": 51.3, "C66": 76.1}, "density_g_per_cm3": 7.51, "hydrostatic_bulk_modulus_GPa": 134, "bulk_modulus_bounds_GPa": [134, 134], "shear_modulus_bounds_GPa": [59.1, 61.8], "universal_anisotropy_index": 0.24, "bulk_over_shear_modulus": 2.22, "young_moduli_along_x_y_z_GPa": [143, 143, 210], "linear_compressibilities_along_x_y_z_per_TPa": [2.63, 2.63, 2.2], "longitudinal_sound_speed_km_per_s": 5.35, "transverse_sound_speed_km_per_s": 2.84, "mean_sound_speed_km_per_s": 3.17, "debye_temperature_K": 382, "minimum_lattice_thermal_conductivity_W_per_m_K": 1.0}, "structure": {"cell": {"a": 6.763, "c": 5.92}, "sites": [["Ba", "2a", 0, 0, 0], ["Nd", "4h", 0.1725, 0.6725, 0.5], ["Pd", "2d", 0, 0.5, 0], ["O", "2b", 0, 0, 0.5], ["O", "8k", 0.3594, 0.8594, 0.25]], "relaxed_in": "r²SCAN", "starting_structure": "a measured one from the Crystallography Open Database"}, "ground_state": {"method": "r²SCAN", "program": "our DFT code", "energy_above_hull_meV_per_atom": 0, "magnetic_order_without_4f_moments": "none"}, "run_times": {"this_property": ["Our DFT code, r²SCAN relaxation in a fixed cell for the elastic constants, 5 runs (18 atoms, 72 k-points): from 12 s (3 steps) to 24 s (4 steps) on 16 vCPUs (AMD EPYC), summing to 84 s."]}}